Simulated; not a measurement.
{"formula": "Er3NiGaS7", "space_group": "P6_3", "property": "lattice thermal conductivity", "of": {"temperature_K": 600}, "method": {"name": "the phonons' Boltzmann equation with three-phonon, four-phonon and isotope scattering but none by spins, and wave-like tunnelling between branches, on forces from r²SCAN", "program": "Our DFT code, phono3py 4.13 and FourPhonon 1.3, with our own scripts for the force constants", "known_error": "In our test of r²SCAN near 300 K on 7 crystals with such strongly damped phonons, it was typically a factor of 1.4 from the measured value, and mostly too low. None of those was a metal or a magnet, or held hydrogen."}, "notes": ["The crystal is taken as perfectly ordered, and any mixing of its elements on one kind of site, as in a solid solution, would usually lower the conductivity, and greatly if their masses differ widely.", "The conductivity is a mean over directions, for the perfect lattice as it is at 0 K, whether or not that survives to this temperature.", "The force constants were fitted to the forces in 58 randomly displaced supercells, with Born charges found by perturbation theory in our DFT code with PBEsol+U, on the crystal as relaxed in that, with a U of 6.2 eV on Ni.", "The forces are those of the antiferromagnetic state that was calculated, at 0 K. Heat that the spins carry is left out, and so is their scattering of phonons. That scattering would lower the lattice's part, above all where the spins are disordered. In our test at 300 K, MnF₂, MnO and MnTe, and NiO and Fe₂O₃ with a U, came out at 0.7 to 1.4 times their measured conductivities, but Cr₂O₃ at 3.4 times.", "The strongest bonds set the cubic forces' share, which says little of a loosely held atom.", "The carriers' medians are weighted by the heat that each mode carries, and that of the free path needn't be the product of the other two. These medians follow whichever modes still carry the heat, so more scattering can raise them.", "Branches are counted from the lowest at each wavevector.", "The phonons' mesh has 225 wavevectors, and a listed mode's share of the heat is that of all its equivalent wavevectors together. The modes nearest Γ also stand for the longer waves that the mesh misses, so their shares, and those of the lowest frequencies, depend on the mesh.", "Tunnelling between branches is in the conductivity, and is left out of the shares of the heat and of the medians.", "The 4f levels of Er, which scatter phonons and hold heat in a real crystal, are left out.", "An element's sites are numbered in the order in which the structure lists them.", "The heat capacity and the diffusivity too are the vibrations' alone.", "Wavevectors q are in the reciprocal axes of the conventional cell.", "Our tests of these vibrations against measurement had no crystal with a partly filled 4f shell in the core.", "The remaining notes are on the crystal's structure and ground state.", "Er is calculated as trivalent, with its 4f electrons held in the core, so their moment and levels are left out. Its PAW file is pslibrary's, regenerated with an added f projector that was set by agreement with VASP.", "r²SCAN can choose the wrong magnetic order, or give one to a crystal that really has none."], "caution": "Some of these results are doubtful; see the notes after them.", "structure": {"cell": {"a": 9.484, "c": 6.123}, "sites": [["Er", "6c", 0.1559, 0.3766, 0], ["Ni", "2a", 0, 0, 0.3358], ["Ga", "2b", "1/3", "2/3", 0.4273], ["S", "2b", "1/3", "2/3", 0.7933], ["S", "6c", 0.087, 0.567, 0.2671], ["S", "6c", 0.1027, 0.2336, 0.5962]], "relaxed_in": "r²SCAN", "starting_structure": "a calculated one from the Materials Project"}, "values": {"conductivity_W_per_m_K": 0.93, "conductivity_by_axis_W_per_m_K": {"a": 0.77, "b": 0.77, "c": 1.2}, "isotopically_pure_conductivity_W_per_m_K": 0.94, "conductivity_in_100_nm_grains_W_per_m_K": 0.79, "conductivity_by_axis_within_one_100_nm_grain_W_per_m_K": {"a": 0.68, "b": 0.68, "c": 1.0}, "frequency_below_which_heat_is_carried_in_100_nm_grains_cm-1": {"50%": 39, "90%": 106}, "percent_of_heat_by_the_lowest_three_branches_in_100_nm_grains": 71, "lattice_thermal_diffusivity_mm2_per_s": 0.45, "isochoric_heat_capacity_MJ_per_m3_K": 2.04, "heat_carriers": {"median_free_path_nm": 17, "median_speed_km_per_s": 2.2, "median_lifetime_ps": 6.6, "percent_of_heat_capacity_that_carries_half_the_heat": 0.39}, "frequency_below_which_heat_is_carried_cm-1": {"50%": 35, "90%": 89}, "percent_of_heat_by_frequency_cm-1": {"0 to 40": 59, "40 to 60": 20, "60 to 80": 8, "80 to 100": 4, "100 to 120": 2, "120 to 140": 1, "over 140": 5}, "percent_of_heat_by_branch": {"1": 28, "2": 25, "3": 23, "4": 4, "5": 1, "6": 1, "7 to 72": 18}, "modes_that_carry_the_most_heat": [{"branch": 3, "at": "q = (0, 0, 1/9)", "equivalent_wavevectors": 2, "frequency_cm-1": 28, "speed_km_per_s": 4.5, "lifetime_ps": 29, "percent_of_heat": 9.7}, {"branch": 1, "at": "q = (1/5, 0, 1/9)", "equivalent_wavevectors": 12, "frequency_cm-1": 24, "speed_km_per_s": 2.2, "lifetime_ps": 15, "percent_of_heat": 8.0}, {"branch": 3, "at": "q = (1/5, 0, 1/9)", "equivalent_wavevectors": 12, "frequency_cm-1": 43, "speed_km_per_s": 3.2, "lifetime_ps": 5.7, "percent_of_heat": 6.2}, {"branch": 3, "at": "q = (1/5, 0, 0)", "equivalent_wavevectors": 6, "frequency_cm-1": 34, "speed_km_per_s": 3.5, "lifetime_ps": 7.2, "percent_of_heat": 5.9}, {"branch": 2, "at": "q = (1/5, 0, 0)", "equivalent_wavevectors": 6, "frequency_cm-1": 21, "speed_km_per_s": 2.5, "lifetime_ps": 14, "percent_of_heat": 5.9}, {"branch": 2, "at": "q = (1/5, 0, 1/9)", "equivalent_wavevectors": 12, "frequency_cm-1": 26, "speed_km_per_s": 2.4, "lifetime_ps": 8.5, "percent_of_heat": 5.1}, {"branch": 1, "at": "q = (1/5, 0, 0)", "equivalent_wavevectors": 6, "frequency_cm-1": 21, "speed_km_per_s": 2.4, "lifetime_ps": 13, "percent_of_heat": 5.0}, {"branch": 1, "at": "q = (1/5, 0, 2/9)", "equivalent_wavevectors": 12, "frequency_cm-1": 35, "speed_km_per_s": 2.2, "lifetime_ps": 7.4, "percent_of_heat": 3.1}], "heat_capacity_weighted_anharmonic_linewidth_percent_of_frequency": 4.7, "cubic_forces_at_classical_thermal_displacements_percent_of_harmonic": 25, "four_phonon_percent_of_heat_carrying_phonons_scattering": 10, "tunnelling_percent_of_conductivity": 27}, "ground_state": {"method": "r²SCAN", "program": "our DFT code", "energy_above_hull_meV_per_atom": 14, "magnetic_order_without_4f_moments": "antiferromagnetic"}, "notes_on_the_results": {"notes": ["The conductivity would be 9% higher without four-phonon scattering, and unchanged in the relaxation-time approximation.", "Our own correction for the longest sound waves, which phono3py's mesh samples poorly, gives 14% of the conductivity.", "The grains' walls are taken to scatter every phonon. The conductivity in grains includes 0.25 W/(m K) of tunnelling, which was calculated again with the walls' scattering added to the modes' widths. The values by axis within one grain include tunnelling.", "Tunnelling isn't calculated again for the mean values without four-phonon scattering and with one isotope of each element, but is held at 0.25 W/(m K).", "By the fitted force constants, the lowest optical mode at Γ is 47 cm⁻¹, moving the atoms mostly perpendicular to c, with 90% of its kinetic energy on Er; and the lowest mode of the waves that double the cell, at M, is 41 cm⁻¹, moving the atoms mostly perpendicular to c, with 76% of its kinetic energy on Er and 17% on S (10% on S2). A mode can be low because its atoms are heavy, so these shares needn't show which atom is held most loosely.", "At 600 K its phonons are strongly damped. Heat then also shifts their frequencies, which is left out, and can change the value by a third or more.", "A separate calculation of its harmonic spectrum, by frozen waves, found no imaginary mode at its own wavevectors.", "The remaining notes are on the crystal's structure and ground state.", "Without a U, the gap in r²SCAN of a compound with moments on an open d shell can be several times too narrow."]}, "run_times": {"this_property": ["Drawing of randomly displaced supercells: 2 s on 4 vCPUs (AMD EPYC).", "Our DFT code, r²SCAN single point, 62 runs (spin-polarised): from 26 s (72 atoms, 6 k-points) to 2.7 min (120 atoms, 12 k-points) on 16 vCPUs (AMD EPYC), summing to 57 min.", "Our DFT code, PBEsol+U single point (24 atoms, 36 k-points, spin-polarised): 84 s on 4 vCPUs (AMD EPYC).", "Our DFT code, PBEsol+U single point (24 atoms, 96 k-points, spin-polarised): 47 s on 16 vCPUs (AMD EPYC).", "Our DFT code, PBEsol+U relaxation (24 atoms, 36 k-points, spin-polarised, 8 steps): 3.0 min on 16 vCPUs (AMD EPYC).", "Our DFT code, PBEsol+U single point with band energies, 3 runs (24 atoms, 96 k-points, spin-polarised): from 53 s (bands at 9 k-points) to 91 s (bands at 59 k-points) on 16 vCPUs (AMD EPYC), summing to 3.6 min.", "Our DFT code, PBEsol+U DFPT permittivity and Born charges with their ground state (24 atoms, 45 k-points, 288-point k-mesh for the field's response in a reduced basis, spin-polarised): 6.5 min on 32 vCPUs (Intel Xeon).", "phono3py and FourPhonon, phonon Boltzmann transport with three-phonon scattering and randomly sampled four-phonon processes, after a fit of force constants to given forces (24 atoms, 225 three-phonon q-points): 3.1 min on 16 vCPUs (AMD EPYC).", "Together these used 22 vCPU-hours."]}}